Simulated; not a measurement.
{"formula": "FeI2", "space_group": "P-3m1", "property": "relaxed structure and ground state", "method": {"name": "PBE+D3", "program": "dft", "in_general": "The crystal is relaxed with density functional theory in a plane-wave PAW code, using PBE+D3, with spin. That is PBE, a GGA functional, with the D3(BJ) correction for dispersion forces. DFT starts from a learned potential's guess (PET-MAD or PET-OMat) where that lies near the starting structure, and from the starting structure too where the guess goes far. A few collinear magnetic orders are tried wherever a moment survives, and the relaxation keeps the starting symmetry unless such an order lowers it. All this is at 0 K, for perfectly ordered crystals, without zero-point energy, spin–orbit coupling or a Hubbard U.", "caveats": ["The ground state's runs didn't search the filling of the open d or f shell, so a state of lower energy, perhaps with a gap, may have been missed."]}, "caution": "Some of these results are doubtful; see the notes after them.", "structure": {"cell": {"a": 3.964, "c": 6.599}, "sites": [["Fe", "1a", 0, 0, 0], ["I", "2d", "1/3", "2/3", 0.247]], "relaxed_in": "PBE+D3", "starting_structure": "a calculated one from the Materials Project", "before_relaxation": {"space_group": "P-3m1", "cell": {"a": 4.038, "c": 7.041}, "sites": [["Fe", "1a", 0, 0, 0], ["I", "2d", "1/3", "2/3", 0.2272]]}}, "values": {"volume_Å3_per_atom": 29.94, "density_g_per_cm3": 5.72, "formation_energy_eV_per_atom": -0.13, "band_gap_eV": 0.0, "magnetic_order": "antiferromagnetic", "net_spin_moment_μB_per_formula_unit": 0.0, "largest_atomic_spin_moment_μB": 3.41}, "measured": ["Measured at an unlisted temperature: a = 4.040 Å and c = 6.750 Å (Wyckoff, Crystal Structures, volume 1, 1963; COD 9009103). The relaxed volume is 5.9% smaller. Only the cell is compared, since that entry's coordinates are uncertain."], "notes_on_the_results": {"notes": ["Relaxed FeI₂: space group P-3m1, 3 atoms in the primitive cell, 29.94 Å³ per atom, 5.72 g/cm³", "Neighbours: Fe has 6 I at 2.81 Å [FeI₆ octahedron]. I has 3 Fe at 2.81 Å. The shortest Fe–Fe distance is 3.96 Å.", "The strongest bonds, judged by their lengths, form layers, and the shortest contact between those is I–I at 4.05 Å.", "Formation energy: −0.130 eV per atom, from ferromagnetic bcc Fe (space group Im-3m) and solid I₂ (space group Cmce).", "D3's coefficients for Fe aren't steady in this crystal. As its lengths go from 85% to 102%, their change moves D3's energy by 84 meV per atom, by the program s-dftd3. In our tests of HSE06+D3, crystals in which it moved by over 8 meV per atom typically came out 2% larger in volume than in r²SCAN+rVV10, and others 3% smaller. So this cell and its energy may be false.", "Magnetism: antiferromagnetic, with no net moment. Spins are parallel out to 3.96 Å, and opposed in all of the Fe–Fe pairs at 6.60 Å and in none at 6.87 Å. The spins form alternating (001) layers, 6.6 Å apart. The moments within atomic spheres, whose radii are about 0.4 of each atom's shortest bond and so grow with it, are Fe ±3.41, I ±0.15 μB.", "This is the lowest state found from 11 collinear starts. On the structure relaxed from parallel spins, rougher runs with fewer k-points give the states these energies in meV per Fe, by the share of Fe–Fe pairs that are opposed: this order (none at 3.97 Å, all at 6.67 Å and none at 6.87 Å), −15.1; parallel, 0; 2/3 at 3.97 Å, none at 6.67 Å and 2/3 at 6.87 Å, +20; 2/3 at 3.97 Å, all at 6.67 Å and 2/3 at 6.87 Å, +24. With each relaxed and with the full k-points, this state lies 16.1 meV per Fe below parallel spins. The list leaves out further states, from +28 up.", "The Fe ions lie on a symmetry axis with their d level partly filled. Uniform strains that split it led to no clearly lower state, but no run started from a Jahn–Teller distortion that alternates from ion to ion. So PBE+D3 could have missed a gap that needs such a distortion, or an order of the orbitals or charges.", "Band gap (PBE+D3): none, so it is a metal. The density of states at the Fermi level, averaged over about 0.1 eV, is 0.88 per eV per atom."], "on_the_method": {"caveats": ["D3's coefficients for Fe aren't steady in this crystal. As its lengths go from 85% to 102%, their change moves D3's energy by 84 meV per atom, by the program s-dftd3. In our tests of HSE06+D3, crystals in which it moved by over 8 meV per atom typically came out 2% larger in volume than in r²SCAN+rVV10, and others 3% smaller. So this cell and its energy may be false.", "D3's coefficients change steeply with this crystal's size, which may have given it a false cell, energy, modulus or magnetic order."]}}, "run_times": {"this_calculation": ["PBE+D3 single point, 18 runs: from 1 s (3 atoms, 243 k-points, light settings) to 53 s (12 atoms, 72 k-points, spin-polarised, light settings) on 4 vCPUs, summing to 4.3 min.", "PBE+D3 relaxation, 5 runs (3 atoms): from 3 s (288 k-points, 2 steps) to 97 s (405 k-points, spin-polarised, 15 steps) on 4 vCPUs, summing to 2.8 min.", "PBE+D3 relaxation, 2 runs (spin-polarised): 64 s (3 atoms, 2,890 k-points, 3 steps) and 65 s (6 atoms, 1,445 k-points, 8 steps) on 16 vCPUs (AMD EPYC).", "PBE+D3 single point with band energies (6 atoms, 1,445 k-points, bands at 178 k-points, spin-polarised): 15 s on 16 vCPUs (AMD EPYC).", "s-dftd3, D3 dispersion energies at several volumes (3 atoms): 1 s on 4 vCPUs (AMD EPYC).", "Together these used 67 vCPU-minutes."]}}